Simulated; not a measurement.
{"material": "amorphous Zr₆₈P₁₉Si₈Pt₅", "family": "amorphous metals", "design": {"base": "Zr", "second": "Si", "second_percent": 8, "third": "P", "third_percent": 19, "fourth": "Pt", "fourth_percent": 5}, "nominal_atomic_percent": {"P": 19.0, "Pt": 5.0, "Si": 8.0, "Zr": 68.0}, "method": "One cell of this glass, which learned potentials quenched from the melt and DFT then relaxed. One cell's values scatter about the glass's. So fast a quench leaves more disorder than a real glass has, and the composition may really crystallise or unmix. VASP then calculated the cells in r²SCAN at one k-point, without spin. A cell counts as relaxed if no force is over 0.15 eV/Å. For the moduli, our DFT code relaxed the atoms of this cell further, to a tolerance of 0.01 eV/Å, in r²SCAN at one k-point, at VASP's volume and with spin treated as in VASP. No atom moved by more than 0.14 Å. Our DFT code then relaxed the atoms again under each of six strains, at ±1%. A cell gives no moduli if an atom then moves by over 0.15 Å. One k-point is coarse for a metal, so a finer mesh could move the moduli either way. The moduli are Voigt's averages, an upper bound. Neighbours are counted within the mean of their solid-angle shells (but within 0.4 Å of the sum of their covalent radii for a pair of B or P with B, Si, P or Ge), and their means are over the atoms. The mean bond length averages each kind of bond's median. The formation energy is from the elements' crystals and molecules, whose runs had their own cutoff and k-meshes, with no correction.", "check_against_measurements": {"summary": "Against measurements on amorphous metals, this method's mean error, and its root-mean-square error in a change, were: density 3% high and 9% (31 cases); Young's modulus 9% low and 17% (58 cases, and 2 with no value). Over amorphous materials of all sorts, they were 1% high and 2% for 50 bond lengths, and 1% high and 13% for 53 coordination numbers. No formation energy or thermal conductivity was compared. Magnetisations were compared almost only for alloys rich in Fe, Co and Ni. The spins start parallel, so a dilute alloy can keep a moment here and really be no ferromagnet, as Co₄₅Y₅₅ did, with 0.12 T. Moduli for which DFT relaxed the atoms under strain, as here, weren't compared with measurements. In those that were, a learned potential proposed how the atoms shift, which relaxes them less fully, and so gives stiffer values. So this record's method is probably further below measured moduli, on average, than that comparison shows.", "properties": {"density": {"bar": "missed, with an error in a change of 9%, against a bar of 5.5% and 80% for predicting no change", "least_change_taken_as_resolved": "10%"}, "Young's modulus": {"bar": "unchecked", "least_change_taken_as_resolved": "22%"}}}, "atoms_in_the_cell": {"P": 20, "Pt": 5, "Si": 8, "Zr": 70}, "density_g_per_cm3": 6.614, "youngs_modulus_gpa": 95.275, "mean_coordination": 11.748, "mean_bond_length_angstrom": 3.05, "formation_energy_ev_per_atom": -0.779, "bulk_modulus_gpa": 116.378, "shear_modulus_gpa": 34.936, "failures": [], "structure_from_the_learned_potential": {"cubic_cell_side_angstrom": 12.722, "positions_angstrom": {"P": [[9.432, 3.111, 3.98], [1.36, 3.44, 10.625], [3.255, 0.54, 12.706], [11.981, 8.16, 4.265], [11.044, 12.05, 5.683], [9.571, 10.974, 2.381], [2.702, 4.069, 6.876], [7.284, 7.82, 2.556], [4.323, 11.108, 10.109], [9.93, 7.838, 12.689], [0.177, 0.391, 2.216], [3.592, 6.971, 4.052], [9.436, 10.554, 9.756], [4.783, 1.699, 8.809], [10.708, 1.489, 8.836], [11.752, 4.576, 6.685], [6.196, 5.119, 5.403], [11.896, 7.06, 9.6], [12.466, 11.058, 0.057], [7.329, 0.233, 9.313]], "Pt": [[7.661, 1.434, 6.204], [0.68, 4.766, 3.126], [10.836, 4.949, 1.728], [3.95, 6.684, 9.575], [7.619, 5.643, 10.927]], "Si": [[4.618, 3.824, 1.759], [2.72, 8.843, 6.395], [6.44, 7.805, 10.164], [3.121, 1.17, 4.236], [8.886, 6.735, 7.501], [8.942, 3.712, 11.335], [4.561, 10.913, 3.199], [7.472, 11.189, 5.772]], "Zr": [[0.041, 12.655, 7.635], [4.093, 8.731, 11.403], [9.687, 10.412, 12.419], [11.701, 2.52, 2.884], [5.524, 0.768, 11.179], [3.732, 3.985, 9.314], [7.173, 10.368, 3.081], [5.452, 3.076, 6.72], [0.469, 4.101, 0.406], [6.84, 3.128, 3.537], [4.672, 8.509, 1.944], [2.191, 10.845, 8.428], [0.867, 5.322, 8.473], [9.297, 7.813, 10.084], [7.163, 8.412, 0.014], [6.919, 10.586, 10.468], [4.983, 11.058, 0.305], [10.845, 5.574, 4.348], [2.371, 11.823, 2.063], [3.066, 11.372, 5.502], [5.099, 5.882, 12.104], [9.788, 8.289, 2.494], [9.82, 9.812, 5.186], [6.638, 3.252, 12.72], [10.68, 0.212, 0.902], [0.359, 2.628, 8.283], [5.692, 0.26, 4.744], [3.675, 4.086, 4.334], [0.83, 3.175, 5.255], [7.81, 7.17, 5.059], [12.116, 10.487, 2.673], [10.747, 2.045, 6.13], [11.493, 2.736, 11.034], [6.566, 5.862, 8.225], [7.647, 12.564, 1.005], [0.724, 1.087, 12.496], [0.555, 0.283, 4.682], [4.042, 6.34, 6.626], [11.314, 7.305, 6.918], [12.52, 7.135, 1.739], [2.005, 11.086, 11.45], [8.492, 4.177, 6.254], [2.008, 9.013, 3.644], [2.102, 2.355, 2.154], [3.393, 3.173, 12.255], [7.819, 9.236, 7.735], [2.925, 1.34, 6.921], [9.246, 12.249, 7.696], [9.16, 2.638, 1.251], [1.205, 6.433, 5.376], [11.721, 12.225, 10.458], [5.722, 5.902, 2.925], [0.205, 9.95, 6.031], [12.27, 8.725, 11.603], [1.692, 6.199, 11.384], [8.921, 0.843, 11.115], [4.737, 9.056, 8.295], [10.931, 5.665, 11.727], [8.327, 5.709, 1.076], [9.078, 0.316, 4.042], [11.63, 9.728, 8.735], [5.016, 1.111, 1.885], [2.75, 5.908, 1.685], [5.52, 12.105, 7.73], [1.586, 8.03, 8.723], [7.243, 2.841, 9.163], [2.581, 0.902, 9.98], [10.128, 4.648, 8.876], [1.817, 9.002, 0.735], [5.299, 9.206, 5.267]]}}, "structure_relaxed_by_dft": {"cubic_cell_side_angstrom": 12.724, "positions_angstrom": {"P": [[9.439, 3.083, 3.995], [1.41, 3.434, 10.626], [3.239, 0.484, 12.677], [12.024, 8.175, 4.217], [10.982, 12.17, 5.772], [9.611, 10.952, 2.445], [2.701, 4.084, 6.857], [7.343, 7.807, 2.581], [4.296, 11.091, 10.091], [9.869, 7.863, 12.672], [0.185, 0.356, 2.137], [3.621, 7.012, 4.084], [9.433, 10.531, 9.764], [4.739, 1.691, 8.848], [10.8, 1.513, 8.825], [11.833, 4.601, 6.672], [6.154, 5.115, 5.399], [11.816, 7.113, 9.55], [12.311, 11.068, 12.612], [7.344, 0.24, 9.357]], "Pt": [[7.621, 1.343, 6.262], [0.694, 4.778, 3.147], [10.862, 4.965, 1.689], [3.886, 6.683, 9.63], [7.533, 5.609, 10.9]], "Si": [[4.632, 3.845, 1.75], [2.694, 8.809, 6.42], [6.415, 7.809, 10.219], [3.042, 1.139, 4.203], [8.849, 6.653, 7.513], [8.926, 3.708, 11.297], [4.599, 10.938, 3.231], [7.491, 11.278, 5.804]], "Zr": [[0.123, 0.011, 7.59], [4.143, 8.737, 11.449], [9.676, 10.436, 12.447], [11.711, 2.529, 2.848], [5.523, 0.741, 11.175], [3.768, 4.003, 9.313], [7.217, 10.347, 3.138], [5.474, 3.047, 6.751], [0.528, 4.112, 0.44], [6.858, 3.139, 3.519], [4.727, 8.532, 2.024], [2.133, 10.784, 8.403], [0.875, 5.383, 8.539], [9.252, 7.808, 10.07], [7.167, 8.425, 0.055], [6.926, 10.581, 10.462], [5.008, 11.065, 0.318], [10.839, 5.447, 4.342], [2.415, 11.843, 2.106], [3.021, 11.379, 5.521], [5.108, 5.902, 12.201], [9.832, 8.269, 2.496], [9.889, 9.921, 5.113], [6.644, 3.22, 0.005], [10.647, 0.21, 0.94], [0.426, 2.685, 8.287], [5.635, 0.289, 4.745], [3.697, 4.022, 4.352], [0.855, 3.097, 5.19], [7.79, 7.228, 5.116], [12.194, 10.412, 2.441], [10.744, 2.142, 6.154], [11.536, 2.862, 11.041], [6.504, 5.826, 8.291], [7.68, 12.596, 1.047], [0.673, 1.078, 12.451], [0.438, 0.205, 4.592], [4.054, 6.327, 6.642], [11.266, 7.338, 6.863], [12.564, 7.113, 1.742], [1.95, 10.981, 11.48], [8.406, 4.119, 6.264], [2.02, 9.021, 3.646], [2.082, 2.35, 2.113], [3.42, 3.117, 12.253], [7.895, 9.268, 7.713], [2.969, 1.417, 6.899], [9.272, 12.294, 7.77], [9.218, 2.654, 1.179], [1.227, 6.413, 5.385], [11.742, 12.224, 10.379], [5.734, 5.917, 2.947], [0.224, 9.981, 6.009], [12.215, 8.706, 11.634], [1.714, 6.204, 11.407], [8.972, 0.91, 11.101], [4.735, 9.01, 8.328], [10.868, 5.697, 11.679], [8.326, 5.68, 1.02], [9.07, 0.364, 4.059], [11.579, 9.729, 8.624], [5.0, 1.123, 1.88], [2.769, 5.924, 1.769], [5.532, 12.114, 7.755], [1.55, 8.093, 8.82], [7.192, 2.846, 9.181], [2.572, 0.806, 9.945], [10.148, 4.574, 8.823], [1.907, 8.888, 0.757], [5.282, 9.29, 5.322]]}}, "run_times": ["tight r²SCAN relaxation in our DFT code, 6 runs (97 to 103 atoms): 46 to 143 s each on 16 vCPUs (AMD EPYC, Intel Xeon).", "r²SCAN relaxations in our DFT code at a strain of each sign, 21 runs (97 to 103 atoms): 92 to 254 s each on 16 vCPUs (AMD EPYC, Intel Xeon)."]}